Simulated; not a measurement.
{"series": "The ions of Ni(acac)X, in the gas", "what_changes": "the ligand X", "about": "These values are gathered from the members' own records, and the series may have further members that aren't given here. A pair of members is compared in the methods that have both. The methods disagree on it if two put it in opposite orders, each by more than any stated margin, and it's otherwise too close to tell if one is within that margin. Signs are counted likewise. A percentage is null where the mean size is within the margin. Agreement between methods doesn't show that they're right.", "quantities": [{"quantity": "the vertical ionisation energy, in eV", "methods_and_checks": ["Single points in PySCF, in a triple-zeta basis with diffuse functions (quadruple zeta for CCSD(T)), on ωB97X-D3(BJ) structures, with a shared spin–orbit shift and, unless the value is vertical, zero-point energy. A member may never have been made. The check that follows covers only the members that are marked as within it. On 24 measured vertical ionisation energies of transition metals' compounds (d⁰ and d¹⁰ halides and oxides, metallocenes and two carbonyls), ωB97M-V is off by a mean of 0.22 eV (2.3%), which passes the limit of 5% that was set beforehand, as do its trends."], "members": [{"member": "NiH(acac) (X = H)", "note": "In ωB97M-V, NiH(acac)⁺ at the neutral's structure is a mixture of spins (⟨S²⟩ is 1.67, against 0.75 for a pure doublet), and no energy is corrected for that.", "ωB97M-V": 8.81, "PBE0-D3(BJ)": 8.63, "r²SCAN-D4": 8.42, "B2GP-PLYP-D3(BJ)": 8.91}, {"member": "NiF(acac) (X = F)", "note": "In ωB97M-V, NiF(acac)⁺ at the neutral's structure is a mixture of spins (⟨S²⟩ is 1.74, against 0.75 for a pure doublet), and no energy is corrected for that. In r²SCAN-D4, NiF(acac)⁺ at the neutral's structure slid away from the electronic state that it started in.", "ωB97M-V": 9.23, "PBE0-D3(BJ)": 9.18, "r²SCAN-D4": 8.87, "B2GP-PLYP-D3(BJ)": 9.31}, {"member": "Ni(OH)(acac) (X = OH, hydroxo)", "note": "In ωB97M-V, Ni(OH)(acac)⁺ at the neutral's structure is a mixture of spins (⟨S²⟩ is 1.73, against 0.75 for a pure doublet), and no energy is corrected for that. In r²SCAN-D4, Ni(OH)(acac)⁺ at the neutral's structure slid away from the electronic state that it started in.", "ωB97M-V": 8.92, "PBE0-D3(BJ)": 8.82, "r²SCAN-D4": 8.21, "B2GP-PLYP-D3(BJ)": 9.02}, {"member": "Ni(acac)2 (X = acac, acetylacetonato)", "note": "The methods disagree on the spin of Ni(acac)2: the triplet is lower in B2GP-PLYP-D3(BJ), by up to 0.16 eV. The relaxed Ni(acac)2 is taken as the singlet in every method. ωB97M-V lies 0.31 eV outside the other functionals' range for this value, so the main value is unsure. In smaller compounds of transition metals where it did so, CCSD(T) usually lay towards the others. Its own record has more doubts.", "ωB97M-V": 8.03, "PBE0-D3(BJ)": 7.62, "r²SCAN-D4": 7.04, "B2GP-PLYP-D3(BJ)": 7.72}], "agreement": {"margin": 0.05, "all methods": {"on_each_member's_sign": {"agree": 4, "disagree": 0}, "on_each_pair's_order": {"agree": 5, "disagree": 1}}, "PBE0-D3(BJ) against ωB97M-V": {"on_each_member's_sign": {"agree": 4, "disagree": 0}, "on_each_pair's_order": {"agree": 6, "disagree": 0}, "mean_difference": -0.185, "mean_absolute_difference_as_percent_of_the_mean_size": 2.1, "mean_absolute_difference_in_changes_between_members_as_percent_of_their_mean_size": 31.3}, "r²SCAN-D4 against ωB97M-V": {"on_each_member's_sign": {"agree": 4, "disagree": 0}, "on_each_pair's_order": {"agree": 5, "disagree": 1}, "mean_difference": -0.613, "mean_absolute_difference_as_percent_of_the_mean_size": 7.0, "mean_absolute_difference_in_changes_between_members_as_percent_of_their_mean_size": 59.6}, "B2GP-PLYP-D3(BJ) against ωB97M-V": {"on_each_member's_sign": {"agree": 4, "disagree": 0}, "on_each_pair's_order": {"agree": 6, "disagree": 0}, "mean_difference": -0.0075, "mean_absolute_difference_as_percent_of_the_mean_size": 1.7, "mean_absolute_difference_in_changes_between_members_as_percent_of_their_mean_size": 33.7}}}, {"quantity": "the adiabatic ionisation energy, in eV", "methods_and_checks": ["Single points in PySCF, in a triple-zeta basis with diffuse functions (quadruple zeta for CCSD(T)), on ωB97X-D3(BJ) structures, with a shared spin–orbit shift and, unless the value is vertical, zero-point energy. A member may never have been made. Each ion has the lowest form that any start reached. Other isomers weren't searched for, and may lie lower. The check that follows covers only the members that are marked as within it. On 23 measured adiabatic ionisation energies of transition metals' compounds (small oxides, carbonyls, Cp compounds and three monofluorides), ωB97M-V is off by a mean of 0.22 eV (2.9%), which passes the limit of 5% that was set beforehand, as do its trends."], "members": [{"member": "NiH(acac) (X = H)", "note": "In the reference determinant of B2GP-PLYP-D3(BJ), NiH(acac)⁺ is a mixture of spins (⟨S²⟩ is 1.31, against 0.75 for a pure doublet), which makes B2GP-PLYP-D3(BJ) less sure.", "ωB97M-V": 8.37, "PBE0-D3(BJ)": 8.25, "r²SCAN-D4": 7.91, "B2GP-PLYP-D3(BJ)": 8.55}, {"member": "NiF(acac) (X = F)", "note": "The quartet of NiF(acac)⁺ lies too close to its doublet to be sure of its spin. In ωB97M-V, NiF(acac)⁺ is a mixture of spins (⟨S²⟩ is 1.75, against 0.75 for a pure doublet), and no energy is corrected for that.", "ωB97M-V": 8.79, "PBE0-D3(BJ)": 8.78, "r²SCAN-D4": 8.73, "B2GP-PLYP-D3(BJ)": 8.87}, {"member": "Ni(OH)(acac) (X = OH, hydroxo)", "note": "In r²SCAN-D4 the adiabatic ionisation energy is above the vertical one, by up to 0.26 eV in electronic energy, which a method's own lowest structures and states couldn't give. These are single points on ωB97X-D3(BJ)'s, so at least one of the two values is poor there. The quartet of Ni(OH)(acac)⁺ lies too close to its doublet to be sure of its spin. Its own record has more doubts.", "ωB97M-V": 8.49, "PBE0-D3(BJ)": 8.45, "r²SCAN-D4": 8.41, "B2GP-PLYP-D3(BJ)": 8.59}, {"member": "Ni(acac)2 (X = acac, acetylacetonato)", "note": "The methods disagree on the spin of Ni(acac)2: the triplet is lower in B2GP-PLYP-D3(BJ), by up to 0.16 eV. The relaxed Ni(acac)2 is taken as the singlet in every method. The methods disagree on the spin of Ni(acac)2⁺: the quartet is lower in B2GP-PLYP-D3(BJ), by up to 0.14 eV. The relaxed Ni(acac)2⁺ is taken as the doublet in every method. Its own record has more doubts.", "ωB97M-V": 7.85, "PBE0-D3(BJ)": 7.66, "r²SCAN-D4": 7.21, "B2GP-PLYP-D3(BJ)": 7.92}], "agreement": {"margin": 0.05, "all methods": {"on_each_member's_sign": {"agree": 4, "disagree": 0}, "on_each_pair's_order": {"agree": 5, "disagree": 0, "too_close_to_tell": 1}}, "PBE0-D3(BJ) against ωB97M-V": {"on_each_member's_sign": {"agree": 4, "disagree": 0}, "on_each_pair's_order": {"agree": 6, "disagree": 0}, "mean_difference": -0.09, "mean_absolute_difference_as_percent_of_the_mean_size": 1.1, "mean_absolute_difference_in_changes_between_members_as_percent_of_their_mean_size": 21.1}, "r²SCAN-D4 against ωB97M-V": {"on_each_member's_sign": {"agree": 4, "disagree": 0}, "on_each_pair's_order": {"agree": 6, "disagree": 0}, "mean_difference": -0.31, "mean_absolute_difference_as_percent_of_the_mean_size": 3.7, "mean_absolute_difference_in_changes_between_members_as_percent_of_their_mean_size": 72.1}, "B2GP-PLYP-D3(BJ) against ωB97M-V": {"on_each_member's_sign": {"agree": 4, "disagree": 0}, "on_each_pair's_order": {"agree": 5, "disagree": 0, "too_close_to_tell": 1}, "mean_difference": 0.108, "mean_absolute_difference_as_percent_of_the_mean_size": 1.3, "mean_absolute_difference_in_changes_between_members_as_percent_of_their_mean_size": 11.9}}}, {"quantity": "the adiabatic electron affinity, in eV", "methods_and_checks": ["Single points in PySCF, in a triple-zeta basis with diffuse functions (quadruple zeta for CCSD(T)), on ωB97X-D3(BJ) structures, with a shared spin–orbit shift and, unless the value is vertical, zero-point energy. A member may never have been made. Each ion has the lowest form that any start reached. Other isomers weren't searched for, and may lie lower. The check that follows covers only the members that are marked as within it. On 36 measured adiabatic electron affinities of transition metals' compounds (mostly oxides and carbonyls, with only two halides), ωB97M-V is off by a mean of 0.20 eV (9.8%), which passes the limit of 12% that was set beforehand, as do its trends."], "members": [{"member": "NiH(acac) (X = H)", "ωB97M-V": 1.25, "PBE0-D3(BJ)": 1.17, "r²SCAN-D4": 1.18, "B2GP-PLYP-D3(BJ)": 1.74}, {"member": "NiF(acac) (X = F)", "ωB97M-V": 1.39, "PBE0-D3(BJ)": 1.3, "r²SCAN-D4": 1.37, "B2GP-PLYP-D3(BJ)": 1.79}, {"member": "Ni(OH)(acac) (X = OH, hydroxo)", "note": "In the reference determinant of B2GP-PLYP-D3(BJ), Ni(OH)(acac)⁻ is a mixture of spins (⟨S²⟩ is 1.24, against 0.75 for a pure doublet), which makes B2GP-PLYP-D3(BJ) less sure.", "ωB97M-V": 1.14, "PBE0-D3(BJ)": 1.05, "r²SCAN-D4": 1.1, "B2GP-PLYP-D3(BJ)": 1.0}, {"member": "Ni(acac)2 (X = acac, acetylacetonato)", "note": "The methods disagree on the spin of Ni(acac)2: the triplet is lower in B2GP-PLYP-D3(BJ), by up to 0.16 eV. The relaxed Ni(acac)2 is taken as the singlet in every method. The double hybrid lies 0.64 eV outside the other functionals' range for this value. Either side may be wrong, as where one determinant describes a species badly. Its own record has more doubts.", "ωB97M-V": 0.95, "PBE0-D3(BJ)": 0.91, "r²SCAN-D4": 0.81, "B2GP-PLYP-D3(BJ)": 1.59}], "agreement": {"margin": 0.05, "all methods": {"on_each_member's_sign": {"agree": 4, "disagree": 0}, "on_each_pair's_order": {"agree": 4, "disagree": 1, "too_close_to_tell": 1}}, "PBE0-D3(BJ) against ωB97M-V": {"on_each_member's_sign": {"agree": 4, "disagree": 0}, "on_each_pair's_order": {"agree": 6, "disagree": 0}, "mean_difference": -0.075, "mean_absolute_difference_as_percent_of_the_mean_size": 6.3, "mean_absolute_difference_in_changes_between_members_as_percent_of_their_mean_size": 11.2}, "r²SCAN-D4 against ωB97M-V": {"on_each_member's_sign": {"agree": 4, "disagree": 0}, "on_each_pair's_order": {"agree": 6, "disagree": 0}, "mean_difference": -0.0675, "mean_absolute_difference_as_percent_of_the_mean_size": 5.7, "mean_absolute_difference_in_changes_between_members_as_percent_of_their_mean_size": 27.3}, "B2GP-PLYP-D3(BJ) against ωB97M-V": {"on_each_member's_sign": {"agree": 4, "disagree": 0}, "on_each_pair's_order": {"agree": 4, "disagree": 1, "too_close_to_tell": 1}, "mean_difference": 0.348, "mean_absolute_difference_as_percent_of_the_mean_size": 35.3, "mean_absolute_difference_in_changes_between_members_as_percent_of_their_mean_size": 169.9}}}, {"quantity": "the peak of the total cross section for ionisation by electrons, in Å²", "methods_and_checks": ["The binary-encounter-Bethe (BEB) model, on PySCF's Hartree–Fock orbitals with its threshold moved to DFT's ionisation energy, or on G₀W₀'s levels from ωB97X-D3(BJ). Both have core potentials beyond Ne. On 1 measured peak cross section of a transition metal's compound, BEB on Hartree–Fock's levels is off by 0.30 Å² (2.0%), but that is too few to judge."], "members": [{"member": "NiH(acac) (X = H)", "BEB on Hartree–Fock's levels": 16.0, "BEB on G₀W₀'s levels": 18.7}, {"member": "NiF(acac) (X = F)", "BEB on Hartree–Fock's levels": 16.0, "BEB on G₀W₀'s levels": 19.0}, {"member": "Ni(OH)(acac) (X = OH, hydroxo)", "BEB on Hartree–Fock's levels": 17.1, "BEB on G₀W₀'s levels": 20.4}, {"member": "Ni(acac)2 (X = acac, acetylacetonato)", "note": "The methods disagree on the spin of Ni(acac)2: the triplet is lower in B2GP-PLYP-D3(BJ), by up to 0.16 eV. The relaxed Ni(acac)2 is taken as the singlet in every method. In ωB97M-V, Ni(acac)2 is a mixture of spins (⟨S²⟩ is 0.26, against 0.00 for a pure singlet), and no energy is corrected for that.", "BEB on Hartree–Fock's levels": 29.1, "BEB on G₀W₀'s levels": 35.5}], "agreement": {"BEB on G₀W₀'s levels against BEB on Hartree–Fock's levels": {"on_each_member's_sign": {"agree": 4, "disagree": 0}, "on_each_pair's_order": {"agree": 5, "disagree": 0, "too_close_to_tell": 1}, "mean_difference": 3.85, "mean_absolute_difference_as_percent_of_the_mean_size": 19.7, "mean_absolute_difference_in_changes_between_members_as_percent_of_their_mean_size": 28.2}}}, {"quantity": "the mean static electronic polarisability, in Å³", "methods_and_checks": ["ωB97M-V without its VV10 term, in PySCF, with all electrons in x2c-TZVPPall and diffuse functions. The polarisability is the electronic part alone, from the dipole in small static fields. The check that follows covers only the members that are marked as within it. On 16 measured polarisabilities (of hydrides, halides, three metallocenes and OsO4), ωB97M-V is off by a mean of 0.31 Å³ (3.6%), which passes the limit of 6% that was set beforehand, as do its trends."], "members": [{"member": "NiH(acac) (X = H)", "ωB97M-V": 14.8}, {"member": "NiF(acac) (X = F)", "ωB97M-V": 14.0}, {"member": "Ni(OH)(acac) (X = OH, hydroxo)", "ωB97M-V": 15.1}, {"member": "Ni(acac)2 (X = acac, acetylacetonato)", "note": "The methods disagree on the spin of Ni(acac)2: the triplet is lower in B2GP-PLYP-D3(BJ), by up to 0.16 eV. The relaxed Ni(acac)2 is taken as the singlet in every method. In ωB97M-V, Ni(acac)2 is a mixture of spins (⟨S²⟩ is 0.26, against 0.00 for a pure singlet), and no energy is corrected for that.", "ωB97M-V": 25.4}]}]}